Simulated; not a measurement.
{"formula": "Pd4BBi", "space_group": "C2/c", "property": "optical response and colour of a metal", "method": {"name": "r²SCAN", "program": "dft", "known_error": "In our tests on 21 metals, its reflectance near 633 nm missed the measured one by 4 percentage points in the median, but by 19 to 28 in copper, TiN and AuAl₂, and in an earlier test by 38 in VN."}, "notes": ["The spectrum is that of independent particles, without local fields or spin–orbit coupling. The free electrons' damping isn't calculated, but taken as 0.1 eV. The transitions between bands are smeared by 0.1 eV, and their lifetimes, which would smooth peaks and dips, are left out.", "A reflectance is a flat surface's at normal incidence, and the colour is that of its mirror reflection in daylight. They and ε are means over polarisations. The film is free-standing and has that mean ε, and the sunlight is AM1.5G. The sphere is far smaller than the wavelength, and a value for a range is a mean over photon energy.", "The lowest plasmon is taken as the first energy at which ε₁ rises through zero with an ε₂ under 2, or under 5 if that zero is sharp."], "structure": {"cell": {"a": 13.18, "b": 5.069, "c": 5.897, "beta": 106.55}, "sites": [["Pd", "8f", 0.0989, 0.1016, 0.9457], ["Pd", "8f", 0.2031, 0.4052, 0.65], ["B", "4c", 0.25, 0.25, 0], ["Bi", "4e", 0, 0.3693, 0.25]], "relaxed_in": "r²SCAN", "starting_structure": "a calculated one from the Alexandria database"}, "values": {"unscreened_plasma_energy_of_free_electrons_eV": 4.36, "least_unscreened_plasma_energy_over_polarisations_eV": 3.85, "polarisation_of_plasmon_and_onset": "in the direction in which the crystal conducts best", "lowest_plasmon_eV": null, "interband_onset_eV": null, "reflectance_percent": {"450 nm": 50, "550 nm": 57, "633 nm": 59, "650 nm": 59}, "permittivity_at_633_nm": {"ε1": -5.5, "ε2": 18}, "interband_ε2": {"0.5 eV": 89, "0.75 eV": 58, "1 eV": 50, "1.25 eV": 32, "1.5 eV": 21, "2 eV": 17, "3 eV": 11, "5 eV": 8.1}, "plasmonic_quality_−ε1/ε2_at_633_nm": 0.31, "colour_CIELAB": {"L*": 80, "a*": -1, "b*": 6, "C*": 6}, "sunlight_absorbed_by_an_opaque_piece_percent": 37, "daylight_through_a_10_nm_film_percent": 27, "width_of_hyperbolic_range_eV": 0.0, "absorption_of_a_small_sphere_in_water_um2_per_um3": {"400 to 700 nm": 19, "700 to 1350 nm": 4.8}, "mean_interband_ε2_from_800_to_2500_nm": 47}, "ground_state": {"method": "r²SCAN", "program": "dft", "energy_above_hull_meV_per_atom": 27, "magnetic_order": "none"}, "notes_on_the_results": {"notes": ["The free electrons' plasma energy is 4.36 eV (4.6 at 25° from a, 4.6 along b and 3.8 at 41° from c). The plasmon is given for light polarised in the direction in which the crystal conducts best. That polarisation's ε₁ first rises through zero at 4.75 eV, but with an ε₂ of 7.5 that is too damped to count as a plasmon. That polarisation has no plasmon up to 24 eV.", "For light polarised in the direction in which the crystal conducts best, the ε₂ of the transitions between bands is already over 1 at 0.3 eV, the lowest energy that is looked at, so no onset is given.", "At 633 nm, depending on the polarisation, the reflectance runs from 56 to 63%, a contrast of 7 points.", "The absorption of a small sphere of it in water has no strong, clear peak between 0.5 and 5 eV, but rises to 59 μm² per μm³ by 5 eV. The sphere's plasmon needs ε₁ near −3.5 and a small ε₂.", "From 3.65 eV to 4.14 eV, ε₁ is negative for one polarisation and positive for another, and that is the widest of several such stretches. But to count as hyperbolic it has to be larger in size than ε₂ in both, and no such range is 0.05 eV wide. Within that stretch it comes nearest at 3.80 eV, where ε is −1.6 + 9.5i along c and 0.42 + 9.0i perpendicular to the bc plane."]}, "run_times": {"this_property": ["r²SCAN single point with independent-particle optics (12 atoms, 360 k-points, 189 bands, k·p interpolation between the k-points): 1.7 min on 16 vCPUs (AMD EPYC)."]}}